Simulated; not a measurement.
{"formula": "SiP2", "space_group": "Pbam", "property": "infrared spectrum", "method": {"name": "r²SCAN+rVV10, from the harmonic vibrations at Γ and the Born charges, with the response to a field in r²SCAN", "program": "dft", "known_error": "In our tests of r²SCAN on 200 measured infrared and Raman lines of 41 crystals, half of the frequencies were within 1.6% and nine in ten within 7%, soft ones worst, but no intensity was compared with a measurement."}, "notes": ["By symmetry, the optical modes are 12Ag + 12B1g + 6B2g + 6B3g, seen in Raman spectra alone; 5B1u + 11B2u + 11B3u, seen in infrared spectra alone; and 6Au, seen in neither.", "Only a few kinds of bond are examined in naming a mode's motion, so it may also stretch others.", "The lines are at their harmonic, transverse frequencies. Stability away from Γ wasn't calculated. Intensities are areas, averaged over directions and for a mole of the formula as it's written. A relative one has the largest as 100, and is null where symmetry forbids the line. Brackets give the direction of the field that is absorbed. Only the main shares of the kinetic energy are given.", "The remaining notes are on the crystal's structure and ground state.", "The gap in r²SCAN+rVV10 is typically 20 to 30% too narrow, by our tests."], "caution": "Some of these results are doubtful; see the notes after them.", "values": {"infrared_active_lines": 27, "strongest_line_cm-1": 490, "its_intensity_km_per_mol": 197, "total_intensity_km_per_mol": 497, "highest_polar_longitudinal_frequency_cm-1": 540, "lines": [{"frequency_cm-1": 22, "symmetry": "B2g", "relative_intensity": null, "raman_active": true, "kinetic_energy": "P 68%, Si 32%"}, {"frequency_cm-1": 32, "symmetry": "Ag", "relative_intensity": null, "raman_active": true, "kinetic_energy": "P 67%, Si 33%"}, {"frequency_cm-1": 57, "symmetry": "B1g", "relative_intensity": null, "raman_active": true, "kinetic_energy": "P 69%, Si 31%"}, {"frequency_cm-1": 76, "symmetry": "B3u (∥ a)", "relative_intensity": 0, "raman_active": false, "kinetic_energy": "P 74%, Si 26%"}, {"frequency_cm-1": 84, "symmetry": "Ag", "relative_intensity": null, "raman_active": true, "kinetic_energy": "P 74%, Si 26%"}, {"frequency_cm-1": 97, "symmetry": "B2u (∥ b)", "relative_intensity": 0, "raman_active": false, "kinetic_energy": "P 73%, Si 27%"}, {"frequency_cm-1": 97, "symmetry": "Au", "relative_intensity": null, "raman_active": false, "kinetic_energy": "P 80%, Si 20%"}, {"frequency_cm-1": 99, "symmetry": "B1g", "relative_intensity": null, "raman_active": true, "kinetic_energy": "P 72%, Si 28%"}, {"frequency_cm-1": 102, "symmetry": "B3g", "relative_intensity": null, "raman_active": true, "kinetic_energy": "P 80%, Si 20%"}, {"frequency_cm-1": 114, "symmetry": "Ag", "relative_intensity": null, "raman_active": true, "kinetic_energy": "P 73%, Si 27%"}, {"frequency_cm-1": 124, "symmetry": "B3u (∥ a)", "relative_intensity": 0, "raman_active": false, "kinetic_energy": "P 70%, Si 30%"}, {"frequency_cm-1": 130, "symmetry": "B2u (∥ b)", "relative_intensity": 0, "raman_active": false, "kinetic_energy": "P 77%, Si 23%"}, {"frequency_cm-1": 134, "symmetry": "B1g", "relative_intensity": null, "raman_active": true, "kinetic_energy": "P 79%, Si 21%"}, {"frequency_cm-1": 149, "symmetry": "B2g", "relative_intensity": null, "raman_active": true, "kinetic_energy": "P 85%"}, {"frequency_cm-1": 152, "symmetry": "B1u (∥ c)", "relative_intensity": 0, "raman_active": false, "kinetic_energy": "P 85%"}, {"frequency_cm-1": 153, "symmetry": "Au", "relative_intensity": null, "raman_active": false, "kinetic_energy": "P 57%, Si 43%"}, {"frequency_cm-1": 153, "symmetry": "B3g", "relative_intensity": null, "raman_active": true, "kinetic_energy": "P 57%, Si 43%"}, {"frequency_cm-1": 160, "symmetry": "B3g", "relative_intensity": null, "raman_active": true, "kinetic_energy": "P 69%, Si 31%"}, {"frequency_cm-1": 163, "symmetry": "Au", "relative_intensity": null, "raman_active": false, "kinetic_energy": "P 70%, Si 30%"}, {"frequency_cm-1": 179, "symmetry": "B1u (∥ c)", "relative_intensity": 0, "raman_active": false, "kinetic_energy": "P 54%, Si 46%"}, {"frequency_cm-1": 179, "symmetry": "B2g", "relative_intensity": null, "raman_active": true, "kinetic_energy": "P 54%, Si 46%"}, {"frequency_cm-1": 210, "symmetry": "B1g", "relative_intensity": null, "raman_active": true, "kinetic_energy": "P 65%, Si 35%"}, {"frequency_cm-1": 210, "symmetry": "B2u (∥ b)", "relative_intensity": 0, "raman_active": false, "kinetic_energy": "P 62%, Si 38%"}, {"frequency_cm-1": 220, "symmetry": "Ag", "relative_intensity": null, "raman_active": true, "kinetic_energy": "P 68%, Si 32%"}, {"frequency_cm-1": 220, "symmetry": "B3u (∥ a)", "relative_intensity": 5, "raman_active": false, "kinetic_energy": "P 74%, Si 26%"}, {"frequency_cm-1": 224, "symmetry": "B3u (∥ a)", "relative_intensity": 0, "raman_active": false, "kinetic_energy": "P 71%, Si 29%"}, {"frequency_cm-1": 231, "symmetry": "B1g", "relative_intensity": null, "raman_active": true, "kinetic_energy": "P 72%, Si 28%"}, {"frequency_cm-1": 231, "symmetry": "B2u (∥ b)", "relative_intensity": 0, "raman_active": false, "kinetic_energy": "P 77%, Si 23%"}, {"frequency_cm-1": 233, "symmetry": "Ag", "relative_intensity": null, "raman_active": true, "kinetic_energy": "P 76%, Si 24%"}, {"frequency_cm-1": 298, "symmetry": "B3u (∥ a)", "relative_intensity": 0, "raman_active": false, "kinetic_energy": "P 96%"}, {"frequency_cm-1": 301, "symmetry": "Ag", "relative_intensity": null, "raman_active": true, "kinetic_energy": "P 96%"}, {"frequency_cm-1": 307, "symmetry": "B2u (∥ b)", "relative_intensity": 0, "raman_active": false, "kinetic_energy": "P 95%"}, {"frequency_cm-1": 312, "symmetry": "B1g", "relative_intensity": null, "raman_active": true, "kinetic_energy": "P 94%"}, {"frequency_cm-1": 332, "symmetry": "B1g", "relative_intensity": null, "raman_active": true, "kinetic_energy": "P 97%"}, {"frequency_cm-1": 337, "symmetry": "B2u (∥ b)", "relative_intensity": 0, "raman_active": false, "kinetic_energy": "P 96%"}, {"frequency_cm-1": 362, "symmetry": "B3u (∥ a)", "relative_intensity": 1, "raman_active": false, "kinetic_energy": "P 99%"}, {"frequency_cm-1": 364, "symmetry": "Ag", "relative_intensity": null, "raman_active": true, "kinetic_energy": "P 99%"}, {"frequency_cm-1": 397, "symmetry": "B1u (∥ c)", "relative_intensity": 0, "raman_active": false, "kinetic_energy": "P 100%", "motion": "stretches P–P"}, {"frequency_cm-1": 397, "symmetry": "B2g", "relative_intensity": null, "raman_active": true, "kinetic_energy": "P 100%", "motion": "stretches P–P"}, {"frequency_cm-1": 397, "symmetry": "Au", "relative_intensity": null, "raman_active": false, "kinetic_energy": "P 100%", "motion": "stretches P–P"}, {"frequency_cm-1": 397, "symmetry": "B3g", "relative_intensity": null, "raman_active": true, "kinetic_energy": "P 100%", "motion": "stretches P–P"}, {"frequency_cm-1": 434, "symmetry": "B3u (∥ a)", "relative_intensity": 7, "raman_active": false, "kinetic_energy": "P 77%, Si 23%", "motion": "stretches P–P"}, {"frequency_cm-1": 435, "symmetry": "Ag", "relative_intensity": null, "raman_active": true, "kinetic_energy": "P 76%, Si 24%", "motion": "stretches P–P"}, {"frequency_cm-1": 437, "symmetry": "B2u (∥ b)", "relative_intensity": 7, "raman_active": false, "kinetic_energy": "P 64%, Si 36%", "motion": "stretches Si–P"}, {"frequency_cm-1": 440, "symmetry": "B1g", "relative_intensity": null, "raman_active": true, "kinetic_energy": "P 69%, Si 31%", "motion": "stretches Si–P and P–P"}, {"frequency_cm-1": 452, "symmetry": "B2u (∥ b)", "relative_intensity": 2, "raman_active": false, "kinetic_energy": "P 75%, Si 25%"}, {"frequency_cm-1": 453, "symmetry": "B1g", "relative_intensity": null, "raman_active": true, "kinetic_energy": "P 71%, Si 29%", "motion": "stretches Si–P and P–P"}, {"frequency_cm-1": 462, "symmetry": "Ag", "relative_intensity": null, "raman_active": true, "kinetic_energy": "P 51%, Si 49%", "motion": "stretches Si–P"}, {"frequency_cm-1": 463, "symmetry": "B3u (∥ a)", "relative_intensity": 5, "raman_active": false, "kinetic_energy": "Si 51%, P 49%", "motion": "stretches Si–P"}, {"frequency_cm-1": 465, "symmetry": "B1u (∥ c)", "relative_intensity": 11, "raman_active": false, "kinetic_energy": "Si 53%, P 47%", "motion": "stretches Si–P"}, {"frequency_cm-1": 465, "symmetry": "B2g", "relative_intensity": null, "raman_active": true, "kinetic_energy": "Si 53%, P 47%", "motion": "stretches Si–P"}, {"frequency_cm-1": 468, "symmetry": "B3g", "relative_intensity": null, "raman_active": true, "kinetic_energy": "Si 53%, P 47%", "motion": "stretches Si–P"}, {"frequency_cm-1": 469, "symmetry": "Au", "relative_intensity": null, "raman_active": false, "kinetic_energy": "Si 53%, P 47%", "motion": "stretches Si–P"}, {"frequency_cm-1": 478, "symmetry": "Ag", "relative_intensity": null, "raman_active": true, "kinetic_energy": "Si 53%, P 47%", "motion": "stretches Si–P"}, {"frequency_cm-1": 479, "symmetry": "B3u (∥ a)", "relative_intensity": 16, "raman_active": false, "kinetic_energy": "Si 53%, P 47%", "motion": "stretches Si–P"}, {"frequency_cm-1": 485, "symmetry": "Au", "relative_intensity": null, "raman_active": false, "kinetic_energy": "Si 53%, P 47%", "motion": "stretches Si–P"}, {"frequency_cm-1": 485, "symmetry": "B3g", "relative_intensity": null, "raman_active": true, "kinetic_energy": "Si 53%, P 47%", "motion": "stretches Si–P"}, {"frequency_cm-1": 490, "symmetry": "B1u (∥ c)", "relative_intensity": 100, "raman_active": false, "kinetic_energy": "Si 55%, P 45%", "motion": "stretches Si–P"}, {"frequency_cm-1": 490, "symmetry": "B2g", "relative_intensity": null, "raman_active": true, "kinetic_energy": "Si 55%, P 45%", "motion": "stretches Si–P"}, {"frequency_cm-1": 495, "symmetry": "Ag", "relative_intensity": null, "raman_active": true, "kinetic_energy": "Si 59%, P 41%", "motion": "stretches Si–P"}, {"frequency_cm-1": 496, "symmetry": "B3u (∥ a)", "relative_intensity": 47, "raman_active": false, "kinetic_energy": "Si 59%, P 41%", "motion": "stretches Si–P"}, {"frequency_cm-1": 497, "symmetry": "B2u (∥ b)", "relative_intensity": 9, "raman_active": false, "kinetic_energy": "Si 62%, P 38%", "motion": "stretches Si–P"}, {"frequency_cm-1": 500, "symmetry": "B1g", "relative_intensity": null, "raman_active": true, "kinetic_energy": "Si 64%, P 36%", "motion": "stretches Si–P"}, {"frequency_cm-1": 508, "symmetry": "B1g", "relative_intensity": null, "raman_active": true, "kinetic_energy": "Si 62%, P 38%", "motion": "stretches Si–P"}, {"frequency_cm-1": 509, "symmetry": "B2u (∥ b)", "relative_intensity": 4, "raman_active": false, "kinetic_energy": "Si 63%, P 37%", "motion": "stretches Si–P"}, {"frequency_cm-1": 519, "symmetry": "B3u (∥ a)", "relative_intensity": 35, "raman_active": false, "kinetic_energy": "Si 67%, P 33%", "motion": "stretches Si–P"}, {"frequency_cm-1": 522, "symmetry": "Ag", "relative_intensity": null, "raman_active": true, "kinetic_energy": "Si 68%, P 32%", "motion": "stretches Si–P"}, {"frequency_cm-1": 540, "symmetry": "B2u (∥ b)", "relative_intensity": 1, "raman_active": false, "kinetic_energy": "Si 63%, P 37%", "motion": "stretches Si–P"}, {"frequency_cm-1": 540, "symmetry": "B1g", "relative_intensity": null, "raman_active": true, "kinetic_energy": "Si 63%, P 37%", "motion": "stretches Si–P"}]}, "structure": {"cell": {"a": 9.917, "b": 14.535, "c": 3.439}, "sites": [["Si", "4g", 0.093, 0.1505, 0], ["Si", "4h", 0.1895, 0.7661, 0.5], ["P", "4g", 0.1709, 0.2959, 0], ["P", "4g", 0.2277, 0.5529, 0], ["P", "4h", 0.0422, 0.8849, 0.5], ["P", "4h", 0.1109, 0.6145, 0.5]], "relaxed_in": "r²SCAN+rVV10", "starting_structure": "a calculated one from the Materials Project"}, "ground_state": {"method": "r²SCAN+rVV10", "program": "dft", "energy_above_hull_meV_per_atom": 23, "magnetic_order": "none"}, "notes_on_the_results": {"notes": ["The Born charges, as means over directions and each element's atoms, are 1.49 for Si and −0.74 for P. A line's dipole needn't follow from the mean Born charges, since their principal values run from 0.33 to 2.37 for Si and from −1.77 to 0.06 for P.", "The lowest vibration at Γ, at 22 cm⁻¹, is too near zero to tell whether the crystal would distort.", "The remaining notes are on the crystal's structure and ground state.", "The crystal lies 23 meV per atom above another structure of this formula, a measured one (COD 8104412) in space group Pa-3, whose strongest bonds, judged by their lengths, form a three-dimensional network."]}, "run_times": {"this_property": ["r²SCAN+rVV10 finite-difference Γ-point phonons with their ground state (24 atoms, 60 k-points): 2.7 min on 16 vCPUs (AMD EPYC).", "r²SCAN DFPT permittivity and Born charges with their ground state (24 atoms, 60 k-points, further k-points of its own for the field's response): 94 s on 16 vCPUs (AMD EPYC).", "Together these used 68 vCPU-minutes."]}}